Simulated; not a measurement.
{"formula": "Sr6AsN2Cl3", "space_group": "C2/m", "property": "relaxed structure and formation energy", "method": {"name": "r²SCAN+rVV10", "program": "dft"}, "notes": ["A learned potential took the relaxation's first steps, and DFT finished it. No distortion of lower symmetry was looked for, except any that an order of spins or orbitals brings, so the crystal may be unstable against one.", "The hull is built from a list of measured and predicted phases of these elements, in the same method. Most of those were relaxed by a learned potential and then loosely by DFT, which in a few left the potential's cell as it was.", "A label such as Sr1 counts that element's sites, in the structure's order.", "Our list of phases has no other structure of this formula, so none was compared.", "The gap in r²SCAN+rVV10 is typically 20 to 30% too narrow, by our tests."], "structure": {"cell": {"a": 7.049, "b": 12.207, "c": 7.455, "beta": 108.6}, "sites": [["Sr", "4i", 0.3014, 0, 0.7994], ["Sr", "8j", 0.248, 0.3154, 0.8005], ["As", "2a", 0, 0, 0], ["N", "4g", 0, 0.3331, 0], ["Cl", "2d", 0, 0.5, 0.5], ["Cl", "4h", 0, 0.163, 0.5]], "relaxed_in": "r²SCAN+rVV10", "before_relaxation": {"source": "a calculated one from the Alexandria database", "space_group": "C2/m", "cell": {"a": 7.12, "b": 12.336, "c": 7.593, "beta": 108.35}, "sites": [["Sr", "4i", 0.3028, 0, 0.8013], ["Sr", "8j", 0.2488, 0.3152, 0.8026], ["As", "2a", 0, 0, 0], ["N", "4g", 0, 0.3333, 0], ["Cl", "2d", 0, 0.5, 0.5], ["Cl", "4h", 0, 0.1654, 0.5]]}}, "values": {"formation_energy_eV_per_atom": -1.789, "energy_above_hull_meV_per_atom": 49, "cohesive_energy_eV_per_atom": 4.14, "band_gap_eV": 1.92, "gap_is_direct": true, "least_direct_gap_eV": 1.92, "density_g_per_cm3": 4.01, "volume_Å3_per_atom": 25.33, "magnetic_order": "none", "dimensions_of_bonding": 3, "is_polar": false, "nearest_neighbours_Å": {"Sr–N": 2.64, "Sr–As": 2.96, "Sr–Cl": 2.99}, "neighbours": {"Sr1": "2 N at 2.65 Å (101° apart), 1 As at 2.96 Å and 3 Cl (1 at 2.99 and 2 at 3.23 Å) [SrN₂AsCl₃ octahedron, angles 76 to 101°]", "Sr2": "2 N at 2.64 Å (101° apart), 1 As at 2.96 Å and 3 Cl (1 at 3.01, 1 at 3.26 and 1 at 3.28 Å) [SrN₂AsCl₃ octahedron, angles 76 to 101°]", "As": "6 Sr at 2.96 Å", "N": "6 Sr (4 at 2.64 and 2 at 2.65 Å)", "Cl1": "6 Sr (2 at 2.99 and 4 at 3.26 Å)", "Cl2": "6 Sr (2 at 3.01, 2 at 3.23 and 2 at 3.28 Å)"}, "shortest_distances_of_other_pairs_Å": {"Sr–Sr": 3.37}, "lowest_mixture_of_other_formulas": [{"formula": "Sr2NCl", "space_group": "R-3m", "share_of_atoms": 0.667, "formation_energy_eV_per_atom": -1.751, "structure_is_from": "the Materials Project"}, {"formula": "Sr2AsCl", "space_group": "I4_1/amd", "share_of_atoms": 0.333, "formation_energy_eV_per_atom": -2.015, "structure_is_from": "our own calculations"}], "energy_above_that_mixture_meV_per_atom": 49}, "notes_on_the_results": {"notes": ["Through its 1 As, 2 N and 3 Cl, each Sr shares edges with 12 Sr, and corners with 6 Sr (Sr–N/As/Cl–Sr 170 to 180°).", "The formation energy is relative to fcc Sr (ferromagnetic in r²SCAN+rVV10, unlike the real metal; the moments lower that metal by about 8 meV per Sr atom), grey As, N₂ molecules and Cl₂ molecules.", "No moments survive from a start with parallel spins.", "The band gap is direct, at the zone-boundary point k = (0, 1, 0). The conduction bands are as low at the zone-boundary point k = (0.5, 0.5, −0.5), to within 0.01 eV. Here k is in the reciprocal axes of the conventional cell."], "on_the_method": {"known_error": "On compounds with a large volume per atom in our tests, it missed measured formation enthalpies by 0.06 eV per atom and volumes by 1.7% on average. Its competing phases and elements may have used any of our builds. Put on one zero, their energies agreed within 0.13 meV per atom in nine of ten, but about one magnetic run in fifty ended in another state."}}, "run_times": {"relaxation_and_ground_state": ["The learned potential PET-MAD, first guess at the structure, which DFT may not use (12 atoms): 10 s on 4 vCPUs (AMD EPYC).", "r²SCAN+rVV10 single point (12 atoms, 32 k-points, spin-polarised): 33 s on 4 vCPUs (Intel Xeon).", "r²SCAN+rVV10 single point (12 atoms, 135 k-points): 14 s on 16 vCPUs (Intel Xeon).", "r²SCAN+rVV10 relaxation (12 atoms, 32 k-points, 5 steps): 11 s on 16 vCPUs (Intel Xeon).", "r²SCAN+rVV10 single point with band energies (12 atoms, 32 k-points, bands at 78 k-points): 8 s on 16 vCPUs (AMD EPYC).", "r²SCAN+rVV10 single point with band energies (12 atoms, 32 k-points, bands at 30 k-points): 53 s on 4 vCPUs (Intel Xeon).", "Together these used 15 vCPU-minutes."]}}